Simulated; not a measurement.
{"formula": "PdPtCuSn", "space_group": "I-4m2", "property": "electric field gradients and quadrupole couplings", "method": {"name": "r²SCAN", "program": "our DFT code", "known_error": "These runs use's own PAW data, which differ from the ground state's."}, "notes": ["The gradients are for atoms at rest. Vzz is the tensor's principal value of largest size. A coupling is the size of eQVzz/h, for the isotope's tabulated quadrupole moment Q (Stone, IAEA, INDC(NDS)-0833, 2021).", "Spin–orbit coupling is left out, which can move the gradients at and beside Pt and Sn. In our tests it moved some heavy elements' by next to nothing, and Bi's in Bi₂Se₃ by over half.", "We haven't compared a gradient at Pt with measurement, so the known error doesn't cover it."], "caution": "Some of these results are doubtful; see the notes after them.", "values": {"sites": {"Pd": {"Vzz_1e21_V_per_m2": 4.79, "asymmetry": 0.0, "isotope": "105Pd", "quadrupole_coupling_size_MHz": 76.5, "highest_NQR_line_MHz": 22.9}, "Pt": {"Vzz_1e21_V_per_m2": 10.3, "asymmetry": 0.0, "Vzz_axis": "along c"}, "Cu": {"Vzz_1e21_V_per_m2": -3.18, "asymmetry": 0.0, "isotope": "63Cu", "quadrupole_coupling_size_MHz": 16.9, "highest_NQR_line_MHz": 8.46}, "Sn": {"Vzz_1e21_V_per_m2": -5.64, "asymmetry": 0.0}}}, "structure": {"cell": {"a": 4.052, "c": 7.508}, "sites": [["Pd", "2a", 0, 0, 0], ["Pt", "2b", 0, 0, 0.5], ["Cu", "2c", 0, 0.5, 0.25], ["Sn", "2d", 0, 0.5, 0.75]], "relaxed_in": "r²SCAN", "starting_structure": "a calculated one from the Alexandria database"}, "ground_state": {"method": "r²SCAN", "program": "our DFT code", "energy_above_hull_meV_per_atom": 38, "magnetic_order": "none"}, "notes_on_the_results": {"notes": ["By Löwdin's projections in our DFT code, Pt's d orbitals hold 9.15 electrons, and dxy + dx²−y² − (dxz + dyz)/2 − dz² is +0.04, with z along the axis of Vzz. These counts move charge from anions to cations, so they compare only between sites with like neighbours, and to about 0.03 electron. A positive imbalance makes Vzz more positive, but uneven p orbitals, which aren't counted, often outweigh it.", "The gradient at Pd and Pt is what is left of large parts that cancel. In our repeats of gradients over 0.3 × 10²¹ V/m² that passed our other checks, our DFT code's and VASP's sizes differed by over a quarter at 3 of 36 sites of Pd.", "At Pd, Cu and Sn, a coarser mesh of k-points may change the gradient by up to a quarter, or by 0.04 × 10²¹ V/m² where it is small."]}, "run_times": {"this_property": ["Our DFT code, r²SCAN single point with electric field gradients (4 atoms, 16,000 k-points): 3.6 min on 4 vCPUs (Intel Xeon).", "Our DFT code, r²SCAN single point with electric field gradients on a coarser k-mesh as a check (4 atoms, 6,400 k-points): 44 s on 4 vCPUs (Intel Xeon).", "Our DFT code, r²SCAN single point (4 atoms, 3,456 k-points): 43 s on 4 vCPUs (AMD EPYC).", "Together these used 20 vCPU-minutes."]}}